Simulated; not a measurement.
{"property": "formation energy and charge levels of a defect in a 2D semiconductor or insulator", "host": "monolayer ZrSe₂ (1T)", "formula": "ZrSe2", "defect": "an interstitial of Co inside the layer", "symbol": "Co_i", "series": ["Interstitials in monolayer ZrSe₂, with what is put in changing", "Monolayers with Co as an interstitial, with the host changing"], "method": "Plane-wave PAW DFT in our DFT code, on a free-standing monolayer that repeats only in its plane, with no symmetry and no vibrations. r²SCAN+rVV10 made 78 rough relaxations in a cell of 36 sites at one k-point, from different sites, remade bonds, random moves and net spins, and from the lowest neutral shapes among 120 relaxations in a learned potential. The search had no starts from the learned potential PET-MAD. In 3,051 other cases its starts gave a neutral form over 0.1 eV (4% of a typical gap) below the other first starts' in 1.0%, and such a form of another defect in 2.4%. That test covered only neutral states. r²SCAN+rVV10 relaxed the lowest few at each charge in the main cell of 108 sites at Γ, and HSE06, which has no dispersion here, relaxed the lowest few of those, and each charge's shape at the next. r²SCAN+rVV10 also tried HSE06's lowest. rev-vdW-DF2 relaxed only r²SCAN+rVV10's lowest, or failing that HSE06's. Each of these three functionals has its own lattice, which is held. Forces were brought under 0.025 eV/Å. The charges from −2 to +2 were tried. The screened hybrid is a single point on HSE06's structure. It is r²SCAN with a share of exact exchange that follows the sheet's calculated screening, from 7% at short range to 100% at long range. Spin–orbit coupling is only in the values that name it, which are single points with any moment along the normal. Each listed charge's lowest state in the main cell was tested by our DFT code's search for lower electronic states. A charged cell is corrected to a lone defect by our own form of the dielectric-slab correction (after Komsa and others, Phys. Rev. X 4, 031044), with r²SCAN+rVV10's static polarisabilities and the far atoms' potentials.", "lab_check_and_known_error": "This kind missed its lab check for levels, sites and ionisation energies, and passed it for the type of doping. The levels were measured by tunnelling in Mo and W dichalcogenides on substrates, while these sheets are free, and are themselves uncertain by 0.1 to 0.35 eV. With spin–orbit shifts added, HSE06's one-electron levels missed 21 measured depths by 0.30 eV on average (14% of the gap, against a mark of 10%), mostly by being shallower, and ordered 87% of clearly different pairs rightly. Its charge transition levels missed 12 by 0.29 eV (15%), the screened hybrid's by 0.27 (14%), and both ordered only 55% rightly. HSE06 had the measured type of doping in 24 of 26 cases, and the site, shape or spin in 10 of 14, some of them measured on thicker crystals, and two hosts' ionisation energies missed by 3% on average. Before doubtful measurements were set aside those were 25 of 29, 10 of 15 and, for three hosts, 6%. No formation energy was checked against a measurement. In r²SCAN+rVV10, and mostly in Mo and W dichalcogenides, a cell about twice as large moved formation energies and levels by 0.02 eV on average (under 1% of the mean energy or gap), though a shallow carrier's can move by 0.2. In that functional VASP repeated 49 formation energies to 0.02 eV on average (0.7% of their mean size), and 99 levels to under 0.01 eV (0.3% of the gap). In 59 cases from across this kind, a search with three times the starts found an HSE06 state that was over 0.1 eV lower (4% of a typical gap) at 10 of 195 charges, by up to 0.85 eV, though at none in a Mo or W dichalcogenide.", "definitions": "A defect counts as named while its guests stay near their sites and no other atom leaves its own by most of a bond. Other defects of the same atoms, such as swaps, weren't searched in full. Charge transition levels are thermodynamic, between the lowest shapes and spins found at each charge, and include the weakly screened energy of charging a sheet in vacuum. Of the band gaps, only the screened hybrid's and G₀W₀'s have that energy too, so a level just beyond another method's edge (a negative depth) can be inside a free sheet's gap. The screened hybrid's depths can be a few tenths of an eV too large, as its gap is mostly wider than G₀W₀'s and lacks spin–orbit coupling. A substrate or a dielectric would narrow the gap, and make donors and acceptors shallower. A carrier spreads over the cell if its mean weight on the outer half of the atoms is over 60% of that on all. A charge that is only such a carrier isn't counted, and a method that doesn't hold a charge has no value for its levels. A defect that is positive at mid-gap acts as a donor, and one that is negative as an acceptor, while a neutral one may still be a deep trap. There two charges are given where a level lies within 0.1 eV, and a neutral defect's spread carrier counts as given up. The screening length is 2π times the in-plane polarisability. One-electron levels are Kohn–Sham eigenvalues above that method's valence band, aligned by the far atoms with no charge correction. They're among the ten bands on either side of the last filled one, less those that spread over the cell. Without spin or spin–orbit coupling each holds two electrons. HSE06's solid reservoirs have r²SCAN+rVV10's cells, which are scaled to its own minimum unless they hold layers, chains or molecules. In a limit that is rich in one of the host's elements, the monolayer sets the other's, and no further compound is considered. A method in which the monolayer is unstable against its elements has no such limits. Heights count from the bent sheet, and nearest atoms are in Å from the defect's middle, with z along the normal. Moments are Hirshfeld's. A small v is a vacancy.", "notes": ["The functionals differ over magnetic metals, and HSE06 suits them least, so formation energies from metallic Co are less sure, though the levels don't rest on that. In HSE06, r²SCAN+rVV10 and rev-vdW-DF2 that metal has 2.0, 1.7 and 1.6 μB, and a cohesion of 3.2, 4.9 and 5.2 eV an atom.", "Co_i(-1) has opposed moments in HSE06, which favours them, so it may be a broken-symmetry stand-in for the true spin state. Its largest moment is 1.5 μB there, and 1.2 in r²SCAN+rVV10.", "Co_i(-1) ended with other moments in rev-vdW-DF2 than it started with.", "At the charge +2, HSE06 didn't hold a further hole at the defect, though a run held it with the same atoms as another defect.", "At the charge -2, r²SCAN+rVV10 didn't hold a further electron at the defect."], "host_values": {"lattice_constants_Å": {"HSE06": [3.792], "r²SCAN+rVV10": [3.793], "rev-vdW-DF2": [3.777]}, "bonds_in_HSE06_Å": {"Zr–Se": [2.69]}, "band_gap_eV": {"HSE06": 1.21, "screened hybrid": 1.82, "r²SCAN+rVV10": 0.84, "rev-vdW-DF2": 0.46, "r²SCAN+rVV10 with spin–orbit coupling": 0.69, "G₀W₀ from r²SCAN, on HSE06's structure": 1.74}, "valence_band_from_the_vacuum_eV": {"HSE06": -6.18, "screened hybrid": -6.5, "r²SCAN+rVV10": -5.99, "rev-vdW-DF2": -5.76, "r²SCAN+rVV10 with spin–orbit coupling": -5.83}, "static_screening_length_in_r²SCAN+rVV10_Å": 169.1, "carriers_trapped_by_the_perfect_sheet": {"about": "In the same cells and methods, the sheet with no defect was searched for a pair of holes or of electrons that traps itself, from joined atoms and broken bonds, and in HSE06 for a single carrier, from a few distortions. A positive depth means that they are lower trapped than in the band, and a negative one that the state is metastable. No barrier to trapping was calculated, and none of this was checked against a measurement.", "states": [{"carriers": "two holes", "structure_in_HSE06": "Of the host's atoms, these have drawn together: Se–Se from 3.79 to 2.39 Å. Of the host's atoms, these have drawn apart: Se–Zr from 2.69 to 3.69 Å (×2). The sheet bends by 0.3 Å across the cell.", "transition": "(+2/0)", "above_the_valence_band_eV": {"HSE06": -0.48, "screened hybrid": -0.25, "r²SCAN+rVV10": -0.73}}]}, "formation_energy_eV_per_formula_unit": {"HSE06": -4.71, "r²SCAN+rVV10": -4.49, "rev-vdW-DF2": -3.9}}, "formation_energy_when_neutral_eV": {"from hcp Co": {"HSE06": 0.68, "r²SCAN+rVV10": 0.97, "rev-vdW-DF2": 0.88}}, "energy_released_as_the_free_neutral_atom_joins_the_sheet_eV": {"HSE06": 2.55, "r²SCAN+rVV10": 3.92, "rev-vdW-DF2": 4.29}, "charge_with_the_Fermi_level_at_mid_gap": {"HSE06": "+1", "screened hybrid": "+1", "r²SCAN+rVV10": "+1 or 0", "rev-vdW-DF2": "0"}, "charges_stable_within_the_gap": {"HSE06": [1, 0], "screened hybrid": [1, 0, -1]}, "charge_transition_levels": [{"transition": "(+1/0)", "from_the_vacuum_eV": {"HSE06": -5.28, "screened hybrid": -5.46, "r²SCAN+rVV10": -5.58, "rev-vdW-DF2": -5.73, "r²SCAN+rVV10 with spin–orbit coupling": -5.58}, "above_the_valence_band_eV": {"HSE06": 0.9, "screened hybrid": 1.03, "r²SCAN+rVV10": 0.41, "rev-vdW-DF2": 0.03, "r²SCAN+rVV10 with spin–orbit coupling": 0.25}, "below_the_conduction_band_eV": {"HSE06": 0.31, "screened hybrid": 0.79, "r²SCAN+rVV10": 0.44, "rev-vdW-DF2": 0.43, "r²SCAN+rVV10 with spin–orbit coupling": 0.43}}, {"transition": "(0/-1)", "from_the_vacuum_eV": {"HSE06": -4.96, "screened hybrid": -4.99, "r²SCAN+rVV10": -5.1, "rev-vdW-DF2": -5.31, "r²SCAN+rVV10 with spin–orbit coupling": -5.1}, "above_the_valence_band_eV": {"HSE06": 1.22, "screened hybrid": 1.51, "r²SCAN+rVV10": 0.88, "rev-vdW-DF2": 0.45, "r²SCAN+rVV10 with spin–orbit coupling": 0.73}, "below_the_conduction_band_eV": {"HSE06": -0.01, "screened hybrid": 0.32, "r²SCAN+rVV10": -0.04, "rev-vdW-DF2": 0.01, "r²SCAN+rVV10 with spin–orbit coupling": -0.04}}], "agreement_of_the_methods": "HSE06, r²SCAN+rVV10 and rev-vdW-DF2 agree on the sign of the formation energy from the elements, and span 0.29 eV, or 30% of the largest. HSE06, screened hybrid, r²SCAN+rVV10 and rev-vdW-DF2 disagree on its charge at mid-gap, though a level lies close to there. From the vacuum, the 4 functionals' (+1/0) levels span 0.45 eV, or 37% of HSE06's gap. From the vacuum, the 4 functionals' (0/-1) levels span 0.35 eV, or 29% of HSE06's gap.", "states": [{"charge": 1, "method": "HSE06", "net_spin_μB": 2, "structure": "One Co lies 1.42 Å from the sheet's middle plane, in line with a site of Se on the sheet's far side along the normal, with 4 Se at 2.31, 2.36 (×2) and 2.73 Å and 3 Zr at 2.75 and 2.77 (×2) Å.", "largest_moments_μB": ["Co 1.88", "Se 0.06", "Se 0.05"], "Bader_charges_e": ["Co +0.35"], "one_electron_levels_in_the_gap_eV": {"HSE06": [], "r²SCAN+rVV10 with spin–orbit coupling": ["0.59: empty"]}, "charge_correction_eV": 0.42, "nearest_atoms": ["Co 0.00 0.00 -1.53", "Se 1.99 -1.15 -1.75", "Se -0.03 2.35 -1.72", "Se -2.05 -1.15 -1.72", "Se -0.04 0.02 1.20", "Zr -2.07 1.19 -0.16", "Zr -0.06 -2.35 -0.07", "Zr 2.01 1.22 -0.06"]}, {"charge": 0, "method": "HSE06", "net_spin_μB": 1, "structure": "One Co lies 1.26 Å from the sheet's middle plane, in line with a site of Se on the sheet's far side along the normal, with 4 Se at 2.33 (×3) and 2.61 Å and 3 Zr at 2.67 Å.", "largest_moments_μB": ["Co 1.50", "Zr -0.13", "Zr -0.13", "Zr -0.13"], "Bader_charges_e": ["Co +0.15"], "one_electron_levels_in_the_gap_eV": {"HSE06": ["0.31 (×2): down, filled, 51% on Se, 25% on Zr, 24% on Co"], "r²SCAN+rVV10 with spin–orbit coupling": ["0.12: filled", "0.18: filled"]}, "nearest_atoms": ["Co 0.00 0.00 -1.35", "Se -2.00 -1.15 -1.68", "Se 2.00 -1.15 -1.68", "Se 0.00 2.31 -1.68", "Se 0.00 0.00 1.26", "Zr 2.03 1.17 -0.08", "Zr -2.03 1.17 -0.08", "Zr 0.00 -2.34 -0.08"], "next_states_found": [{"higher_by_eV": {"HSE06": 0.09}, "net_spin_μB": 3, "structure": "One Co lies 1.43 Å from the sheet's middle plane, in line with a site of Se on the sheet's far side along the normal, with 4 Se at 2.32, 2.36 (×2) and 2.76 Å and 3 Zr at 2.75 and 2.77 (×2) Å."}]}, {"charge": -1, "method": "HSE06", "net_spin_μB": 0, "structure": "One Co lies 1.23 Å from the sheet's middle plane, in line with a site of Se on the sheet's far side along the normal, with 4 Se at 2.34 (×3) and 2.60 Å and 3 Zr at 2.65 Å.", "largest_moments_μB": ["Co 1.53", "Zr -0.19", "Zr -0.19", "Zr -0.19", "Zr -0.09", "Zr -0.09", "Zr -0.09"], "Bader_charges_e": ["Co +0.14"], "one_electron_levels_in_the_gap_eV": {"HSE06": ["0.29 (×2): down, filled, 52% on Se, 25% on Zr, 22% on Co", "1.01: down, filled, 62% on Zr, 36% on Se"], "r²SCAN+rVV10 with spin–orbit coupling": ["0.09: filled", "0.15: filled", "0.57: filled"]}, "charge_correction_eV": 0.38, "nearest_atoms": ["Co 0.00 0.00 -1.31", "Se 2.00 -1.15 -1.68", "Se 0.00 2.31 -1.68", "Se -2.00 -1.15 -1.68", "Se 0.00 0.00 1.30", "Zr 2.03 1.17 -0.06", "Zr 0.00 -2.34 -0.07", "Zr -2.03 1.17 -0.06"]}], "run_times": ["r²SCAN+rVV10 single point in our DFT code (36 atoms): 15 s on 4 vCPUs (AMD EPYC).", "r²SCAN+rVV10 rough relaxations of the search, up to eight in turn, in our DFT code, 18 runs (37 atoms): 111 to 1,787 s each on 4 vCPUs (AMD EPYC 9755).", "relaxations with a learned potential, and not DFT (37 atoms): 4 s on one shared H100.", "r²SCAN+rVV10 single point in our DFT code, 5 runs (108 to 109 atoms): 99 to 344 s each on 16 vCPUs (AMD EPYC, AMD EPYC 9755, Intel Xeon 6975P-C).", "r²SCAN+rVV10 relaxation in our DFT code, 7 runs (109 atoms): 359 to 886 s each on 16 vCPUs (AMD EPYC 9755, Intel Xeon 6975P-C).", "HSE06 single point in our DFT code (108 atoms): 16 s on one H200.", "HSE06 relaxation in our DFT code, 10 runs (109 atoms): 16 to 50 s each on one H100.", "HSE06 search for a lower electronic state in our DFT code, 4 runs (109 atoms): 60 to 88 s each on one H100.", "r²SCAN+rVV10 search for a lower electronic state in our DFT code, 2 runs (109 atoms): 767 to 1,265 s each on 16 vCPUs (AMD EPYC 9755, Intel Xeon 6975P-C).", "screened hybrid single point in our DFT code (108 atoms): 40 s on one H200.", "screened hybrid single point with a search for a lower electronic state in our DFT code, 3 runs (109 atoms): 186 to 252 s each on one H100.", "rev-vdW-DF2 single point in our DFT code (108 atoms): 57 s on 16 vCPUs (AMD EPYC).", "rev-vdW-DF2 relaxation with a search for a lower electronic state in our DFT code, 3 runs (109 atoms): 492 to 1,369 s each on 16 vCPUs (AMD EPYC 9755).", "r²SCAN+rVV10 spin–orbit single point in our DFT code (108 atoms): 14 s on one H200.", "r²SCAN+rVV10 spin–orbit single point with a search for a lower electronic state in our DFT code, 3 runs (109 atoms): 53 to 68 s each on one H100.", "r²SCAN+rVV10 search for a lower electronic state in our DFT code, in which at least one calculation stopped for want of memory (109 atoms): 618 s on 16 vCPUs (AMD EPYC 9755).", "r²SCAN+rVV10 search for a lower electronic state in our DFT code (109 atoms): 35 s on one H100."]}